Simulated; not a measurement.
{"formula": "Y3VO6", "space_group": "R-3", "property": "infrared spectrum", "method": {"name": "r²SCAN+U (U = 1 eV on V), from the harmonic vibrations at Γ and the Born charges, with those charges from Berry phases, and with the electronic permittivity in HSE06", "program": "dft", "known_error": "In our tests of r²SCAN on 200 measured infrared and Raman lines of 41 crystals, half of the frequencies were within 1.6% and nine in ten within 7%, soft ones worst, but no intensity was compared with a measurement; none of those tests was on a magnet."}, "notes": ["In our tests HSE06's electronic permittivity was 5% below the measured one in MnO, and 7 to 25% below PBEsol+U's in four oxides.", "By symmetry, the optical modes are 9Ag + 9Eg, seen in Raman spectra alone; and 10Au + 10Eu, seen in infrared spectra alone.", "Only a few kinds of bond are examined in naming a mode's motion, so it may also stretch others.", "The lines are at their harmonic, transverse frequencies. Stability away from Γ wasn't calculated. Intensities are areas, averaged over directions and for a mole of the formula as it's written. A relative one has the largest as 100, and is null where symmetry forbids the line. Brackets give the direction of the field that is absorbed. Only the main shares of the kinetic energy are given.", "The remaining notes are on the crystal's structure and ground state.", "In our tests on oxides, the gap in r²SCAN with a U missed measured ones by 0.5 eV on average, and was about as often too wide as too narrow.", "r²SCAN+U can choose the wrong magnetic order, or give one to a crystal that really has none."], "caution": "Some of these results are doubtful; see the notes after them.", "values": {"infrared_active_lines": 20, "strongest_line_cm-1": 431, "its_intensity_km_per_mol": 1801, "total_intensity_km_per_mol": 8744, "highest_polar_longitudinal_frequency_cm-1": 665, "lines": [{"frequency_cm-1": 109, "symmetry": "Eu (⊥ c)", "relative_intensity": 0, "raman_active": false, "kinetic_energy": "Y 76%, O 18%"}, {"frequency_cm-1": 128, "symmetry": "Au (∥ c)", "relative_intensity": 0, "raman_active": false, "kinetic_energy": "Y 74%"}, {"frequency_cm-1": 147, "symmetry": "Ag", "relative_intensity": null, "raman_active": true, "kinetic_energy": "Y 95%"}, {"frequency_cm-1": 167, "symmetry": "Eg", "relative_intensity": null, "raman_active": true, "kinetic_energy": "Y 95%"}, {"frequency_cm-1": 180, "symmetry": "Eu (⊥ c)", "relative_intensity": 0, "raman_active": false, "kinetic_energy": "Y 65%, V 26%"}, {"frequency_cm-1": 180, "symmetry": "Ag", "relative_intensity": null, "raman_active": true, "kinetic_energy": "Y 97%"}, {"frequency_cm-1": 193, "symmetry": "Au (∥ c)", "relative_intensity": 2, "raman_active": false, "kinetic_energy": "Y 67%, V 18%"}, {"frequency_cm-1": 196, "symmetry": "Eg", "relative_intensity": null, "raman_active": true, "kinetic_energy": "O 54%, Y 46%"}, {"frequency_cm-1": 210, "symmetry": "Eg", "relative_intensity": null, "raman_active": true, "kinetic_energy": "Y 58%, O 42%"}, {"frequency_cm-1": 237, "symmetry": "Au (∥ c)", "relative_intensity": 2, "raman_active": false, "kinetic_energy": "V 76%, Y 18%"}, {"frequency_cm-1": 247, "symmetry": "Ag", "relative_intensity": null, "raman_active": true, "kinetic_energy": "Y 93%"}, {"frequency_cm-1": 251, "symmetry": "Eg", "relative_intensity": null, "raman_active": true, "kinetic_energy": "Y 67%, O 33%"}, {"frequency_cm-1": 273, "symmetry": "Eu (⊥ c)", "relative_intensity": 23, "raman_active": false, "kinetic_energy": "V 46%, O 30%, Y 24%"}, {"frequency_cm-1": 280, "symmetry": "Au (∥ c)", "relative_intensity": 27, "raman_active": false, "kinetic_energy": "Y 51%, O 45%"}, {"frequency_cm-1": 281, "symmetry": "Eu (⊥ c)", "relative_intensity": 22, "raman_active": false, "kinetic_energy": "Y 36%, V 34%, O 30%"}, {"frequency_cm-1": 299, "symmetry": "Eg", "relative_intensity": null, "raman_active": true, "kinetic_energy": "O 76%, Y 24%"}, {"frequency_cm-1": 315, "symmetry": "Ag", "relative_intensity": null, "raman_active": true, "kinetic_energy": "O 98%"}, {"frequency_cm-1": 316, "symmetry": "Eu (⊥ c)", "relative_intensity": 35, "raman_active": false, "kinetic_energy": "O 82%, Y 15%"}, {"frequency_cm-1": 342, "symmetry": "Au (∥ c)", "relative_intensity": 10, "raman_active": false, "kinetic_energy": "O 63%, V 36%", "motion": "stretches V–O"}, {"frequency_cm-1": 349, "symmetry": "Eu (⊥ c)", "relative_intensity": 99, "raman_active": false, "kinetic_energy": "O 66%, V 27%", "motion": "stretches V–O"}, {"frequency_cm-1": 375, "symmetry": "Eg", "relative_intensity": null, "raman_active": true, "kinetic_energy": "O 96%"}, {"frequency_cm-1": 380, "symmetry": "Au (∥ c)", "relative_intensity": 51, "raman_active": false, "kinetic_energy": "O 89%"}, {"frequency_cm-1": 386, "symmetry": "Eu (⊥ c)", "relative_intensity": 34, "raman_active": false, "kinetic_energy": "O 75%, V 20%"}, {"frequency_cm-1": 386, "symmetry": "Ag", "relative_intensity": null, "raman_active": true, "kinetic_energy": "O 98%"}, {"frequency_cm-1": 392, "symmetry": "Au (∥ c)", "relative_intensity": 30, "raman_active": false, "kinetic_energy": "O 64%, V 24%", "motion": "stretches V–O"}, {"frequency_cm-1": 394, "symmetry": "Ag", "relative_intensity": null, "raman_active": true, "kinetic_energy": "O 94%"}, {"frequency_cm-1": 411, "symmetry": "Ag", "relative_intensity": null, "raman_active": true, "kinetic_energy": "O 98%"}, {"frequency_cm-1": 413, "symmetry": "Au (∥ c)", "relative_intensity": 13, "raman_active": false, "kinetic_energy": "O 97%"}, {"frequency_cm-1": 422, "symmetry": "Eg", "relative_intensity": null, "raman_active": true, "kinetic_energy": "O 97%"}, {"frequency_cm-1": 431, "symmetry": "Eu (⊥ c)", "relative_intensity": 100, "raman_active": false, "kinetic_energy": "O 77%, V 20%", "motion": "stretches V–O"}, {"frequency_cm-1": 466, "symmetry": "Au (∥ c)", "relative_intensity": 6, "raman_active": false, "kinetic_energy": "O 88%"}, {"frequency_cm-1": 471, "symmetry": "Eg", "relative_intensity": null, "raman_active": true, "kinetic_energy": "O 98%"}, {"frequency_cm-1": 476, "symmetry": "Eu (⊥ c)", "relative_intensity": 11, "raman_active": false, "kinetic_energy": "O 96%", "motion": "stretches V–O"}, {"frequency_cm-1": 535, "symmetry": "Au (∥ c)", "relative_intensity": 13, "raman_active": false, "kinetic_energy": "O 97%"}, {"frequency_cm-1": 565, "symmetry": "Eg", "relative_intensity": null, "raman_active": true, "kinetic_energy": "O 98%"}, {"frequency_cm-1": 575, "symmetry": "Eu (⊥ c)", "relative_intensity": 8, "raman_active": false, "kinetic_energy": "O 95%"}, {"frequency_cm-1": 609, "symmetry": "Ag", "relative_intensity": null, "raman_active": true, "kinetic_energy": "O 98%", "motion": "stretches V–O"}, {"frequency_cm-1": 634, "symmetry": "Ag", "relative_intensity": null, "raman_active": true, "kinetic_energy": "O 99%", "motion": "stretches V–O"}]}, "structure": {"cell": {"a": 9.382, "c": 10.703}, "sites": [["Y", "18f", 0.0426, 0.2679, 0.2019], ["V", "3a", 0, 0, 0], ["V", "3b", 0, 0, 0.5], ["O", "18f", 0.0278, 0.1847, 0.8849], ["O", "18f", 0.028, 0.2038, 0.4027]], "relaxed_in": "r²SCAN+U (U = 1 eV on V)", "starting_structure": "a calculated one from the Alexandria database"}, "ground_state": {"method": "r²SCAN+U", "program": "dft", "energy_above_hull_meV_per_atom": 22, "magnetic_order": "ferromagnetic", "kind_of_order_is_decided_in_this_method": false}, "notes_on_the_results": {"notes": ["The second strongest line, at 349 cm⁻¹, is 99% as strong as the strongest, so a small error could make them change places.", "The Born charges, as means over directions and each element's atoms, are 3.72 for Y, 3.36 for V and −2.42 for O. A line's dipole needn't follow from the mean Born charges, since their principal values run from −3.17 to −1.74 for O.", "The remaining notes are on the crystal's structure and ground state.", "The magnetic order is undecided, since the lowest states are too close to rank with confidence."]}, "run_times": {"this_property": ["r²SCAN+U finite-difference Γ-point phonons with their ground state (20 atoms, 54 k-points, spin-polarised): 13 min on 16 vCPUs (AMD EPYC).", "r²SCAN+U single point with Berry-phase polarisation, 21 runs (20 atoms, 5×5×5 k-mesh, spin-polarised): 53 s to 3.0 min each on 16 vCPUs (AMD EPYC), summing to 51 min.", "HSE06 single point (20 atoms, 3×3×3 k-mesh, spin-polarised): 97 s on 16 vCPUs (AMD EPYC).", "HSE06 DFPT permittivity and Born charges with their ground state (20 atoms, 3×3×3 k-mesh, spin-polarised): 6.8 min on 32 vCPUs (AMD EPYC).", "Together these used 21 vCPU-hours."]}}